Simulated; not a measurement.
{"step": "Ti(CH3CH(CH2)CH3)CpCl2* → Ti(CH3C(CH2)CH3)CpCl2* + H*", "abbreviations": {"CH3CH(CH2)CH3": "isobutyl, C4H9", "Cp": "cyclopentadienyl, C5H5"}, "face": "Al₃Ti(110)", "about": "Part of a network of reactions for the thermal atomic layer deposition of Al3Ti on itself. The slab was cut from the crystal at rev-vdW-DF2's lattice (a = 3.833, c = 8.610 Å), and is 8.1 Å thick, with its lowest 57% of atoms held and Al outermost. In rev-vdW-DF2 it had the lowest surface energy of 23 endings of 9 low-index faces that aren't polar, each in its smallest cell, at chemical potentials midway between those of the film's equilibria with its two neighbouring solids. In rev-vdW-DF2's tests of this slab with Cl, CO and an adatom, a finer k-mesh than the energies' moved an energy of adsorption by up to 0.03 eV (1.9%), a wider cell (where the site was the same) by 0.007 eV (0.5%), and more held layers by 0.07 eV (4.5%), where the percentages are of those energies' mean size.", "method": "Plane-wave PAW DFT in our DFT code. rev-vdW-DF2 made the structures and vibrations, from starts that learned potentials proposed, and r²SCAN+rVV10, optB88-vdW and RPBE are single points on those structures. optB88-vdW is close kin to rev-vdW-DF2, so their agreement shows little, and RPBE has no dispersion, so it binds large fragments too weakly. A star marks what is adsorbed. Each fragment is alone in its cell on a clean face, where a film that grows is crowded and rough. Energies are electronic, with no zero-point energy unless they say so. The slab is Al88Ti24, with its lowest 64 atoms held, in a cell of 1.87 nm² by 27.5 Å, with a dipole correction. Its k-mesh is 2×2 shifted for structures and 2×2 shifted for energies, which are extrapolated from a Gaussian smearing of 0.2 eV. Each energy had a search for lower electronic states. rev-vdW-DF2's also tested for a magnet, and the other methods have spin only where it found one. Wavenumbers are with the slab held still, so by the reduced mass the stretch of a bond to one of its atoms is too low, by up to about half where that atom is much the lighter. Reactants and products are each at their lowest found, and apart, from runs that aren't among those timed here. Atoms count as bonded within 1.22 times the sum of their covalent radii plus 0.1 Å, and hollows of different stacking aren't told apart.", "search": "The learned potential PET-MAD began 18 scans and 40 guesses with the bonds half made, and refined the lowest, which it also tried at 24 other places. Another learned potential climbed from 32 copies of the lowest tops. DFT tried 3 of the lowest paths, and a lower one may exist. Moves between sites and conformers are taken to be faster than the step. One calculator jumped between all these structures, which is the likely cause of any warning on its trajectory's energy.", "known_errors": ["Against 15 barriers of small molecules on Ru, Rh, Ir and NiAl, derived from measurements (three are those of functionals that match molecular beams, one of them RPBE), the mean absolute error was 0.41 eV (46% of the mean size) in rev-vdW-DF2, 0.50 (55%) in r²SCAN+rVV10, 0.35 (39%) in optB88-vdW and 0.16 (18%) in RPBE. On average rev-vdW-DF2 put the 7 from the gas 0.56 eV (77%) too low, the 5 splittings on the surface 0.29 eV (31%) too low and the 3 recombinations 0.28 eV (22%) too high. In rev-vdW-DF2, 29 differences between them of over 0.2 eV (0.87 on average) were 58% off, and 86% had the right sign. So rev-vdW-DF2 missed our pass mark (0.2 eV and 25%, with differences under 50% off and 85% right in sign). RPBE met it. Trends between faces are barely tested. No measured case had a halogen, a precursor or a large ligand, or was on Mo or a silicide.", "In all 26 whole reactions that were checked against tabulated enthalpies (of metal halides, carbonyls and RuO₄), all four methods put the way from the gaseous precursor to the film too far uphill, by a mean 1.6 to 1.9 eV a molecule (47% to 57% of the mean size). Their spread doesn't show this error, and how it's shared among the steps is unknown.", "A random 162 steps were searched again on PET-MAD alone, about three times as hard and from another seed. In rev-vdW-DF2 its top was over 0.1 eV lower (about 14% of a typical barrier) in 24, and that much higher in 11. Only 10 of the lower ones were converged saddles that lead to the products, and those were at most 0.5 eV lower.", "As a test of the program alone, VASP made r²SCAN+rVV10 single points on the same structures for 1099 steps of smaller fragments without spin. Its barriers differed from our DFT code's by a mean 0.004 eV (0.6% of their mean size), and by at most 0.03."], "outcome": "The top is a saddle that was converged on DFT's forces, with a negative curvature along its mode. DFT relaxations from its two sides gave the structures before and after it. Those could stop at 0.05 eV/Å, so either may be a shelf and no true minimum.", "top_above_the_reactants_eV": {"r²SCAN+rVV10": 0.74, "optB88-vdW": 0.66, "RPBE": 0.57}, "reaction_energy_eV": {"r²SCAN+rVV10": 0.49, "RPBE": 0.71, "signs": "agree"}, "rates": {"about": "By transition-state theory, at kT/h over the highest in free energy of the top and the two sides, with no tunnelling, diffusion or count of equivalent paths. Where two fragments meet, a constant is per site, and is to be multiplied by both coverages. The adsorbate's atoms vibrate harmonically on a rigid slab, with imaginary modes and those under 50 cm⁻¹ raised to that, which understates the entropy of what is loosely bound.", "°C": [200, 300, 400], "forward": {"rev-vdW-DF2_zero_point_change_to_the_top_eV": -0.07, "rev-vdW-DF2_prefactor_over_the_top_at_300_°C_per_s": "4.2e+12", "log10_rate_constant_per_s": {"rev-vdW-DF2": [5.6, 6.9, 7.8], "r²SCAN+rVV10": [5.5, 6.8, 7.7], "optB88-vdW": [6.4, 7.5, 8.3], "RPBE": [6.4, 7.5, 8.3], "range": [0.9, 0.7, 0.6], "range_without_RPBE": [0.9, 0.7, 0.6]}}, "backward": {"rev-vdW-DF2_zero_point_change_to_the_top_eV": 0.1, "rev-vdW-DF2_prefactor_over_the_top_at_300_°C_per_s": "2.4e+13", "log10_rate_constant_per_s": {"rev-vdW-DF2": [9.4, 10.1, 10.6], "r²SCAN+rVV10": [9.6, 10.3, 10.8], "optB88-vdW": [10.2, 10.7, 11.1], "RPBE": [13.0, 13.1, 13.1], "range": [3.6, 3.0, 2.5], "range_without_RPBE": [0.8, 0.6, 0.5]}}}, "in_rev-vdW-DF2": {"apart": {"Ti(CH3CH(CH2)CH3)CpCl2*": "Ti to 4 Al and 1 Ti; C to 1 Al (×4); Cl to 1 Al (×2)", "Ti(CH3C(CH2)CH3)CpCl2*": "Ti to 4 Al and 1 Ti; C to 1 Al (×3); Cl to 1 Al (×2)", "H*": "H to 2 Al and 1 Ti"}, "along_the_path": {"before": {"eV_against_the_top_on_the_structures_mesh": -0.49, "parting_C5–H6_Å": 1.14, "bonded": "Ti to 1 Al; Cl to 1 Al (×2)"}, "top": {"eV_against_the_top_on_the_structures_mesh": 0.0, "parting_C5–H6_Å": 1.72, "bonded": "Ti to 1 Al; H to 1 Al; Cl to 1 Al (×2)"}, "after": {"eV_against_the_top_on_the_structures_mesh": -0.14, "parting_C5–H6_Å": 2.59, "bonded": "Ti to 1 Al; H to 1 Al; Cl to 1 Al (×2)"}}, "at_the_top": {"bonds_to_the_slab_Å": {"Ti1–Al(s)": [3.04], "H6–Al(s)": [2.01], "Cl25–Al(s)": [2.38], "Cl26–Al(s)": [2.47]}, "own_bonds_Å": {"Ti1–C2": 2.2, "Ti1–C5": 2.54, "C2–C5": 1.42, "Ti1–H6": 1.83, "C5–C7": 1.51, "C5–C11": 1.51, "Ti1–C15": 2.4, "Ti1–C17": 2.4, "C15–C17": 1.42, "Ti1–C19": 2.4, "C17–C19": 1.41, "Ti1–C21": 2.39, "C19–C21": 1.42, "Ti1–C23": 2.39, "C15–C23": 1.41, "C21–C23": 1.42, "Ti1–Cl25": 2.53, "Ti1–Cl26": 2.5}, "bader_charge_e": -1.01, "bader_charges_e": {"Ti1": 1.6, "C2": -0.26, "C5": -0.05, "C7": 0.02, "C11": 0.02, "C15": -0.14, "C17": -0.13, "C19": -0.11, "C21": -0.13, "C23": -0.14, "Cl25": -0.78, "Cl26": -0.75}, "work_function_eV": {"clean": 4.31, "with_it": 3.84}, "largest_move_of_a_slab_atom_Å": 0.14, "wavenumbers_cm-1": "647i 36 42 48 76 77 98 113 116 138 146 166 176 182 194 204 221 231 255 263 278 311 356 396 422 429 529 583 593 633 779 811 815 820 829 831 841 885 906 907 952 954 1007 1017 1018 1021 1054 1057 1060 1135 1248 1250 1311 1347 1359 1367 1370 1410 1418 1421 1423 1424 1436 1441 1476 2905 2908 2951 2956 2997 3035 3040 3077 3089 3117 3141 3150 3160", "structure_Å": "Ti1 0.00 0.00 3.05; C2 1.19 1.11 4.53; H3 1.74 0.37 5.11; H4 0.47 1.71 5.11; C5 1.83 1.72 3.42; H6 1.09 1.05 2.02; C7 3.24 1.31 3.09; H8 3.93 2.05 3.53; H9 3.43 1.30 2.00; H10 3.50 0.32 3.50; C11 1.51 3.16 3.10; H12 1.58 3.36 2.02; H13 0.52 3.46 3.45; H14 2.26 3.80 3.60; C15 -2.14 -1.06 3.29; H16 -2.89 -0.87 2.53; C17 -1.92 -0.27 4.46; H18 -2.49 0.61 4.75; C19 -0.82 -0.82 5.16; H20 -0.42 -0.46 6.10; C21 -0.34 -1.93 4.42; H22 0.51 -2.55 4.68; C23 -1.17 -2.08 3.27; H24 -1.04 -2.83 2.50; Cl25 -1.48 1.98 2.48; Cl26 1.86 -1.53 2.39; Al(s) 0.64 0.52 0.13; Al(s) -1.53 2.21 0.12; Al(s) 2.72 -1.24 0.10"}}, "notes": ["Whatever has over nine atoms other than H is in a wider cell than the rest. Each energy is taken against its own cell's clean slab.", "In RPBE the top lies below the reactants or the products, so the barrier is only the rise to the higher of those."], "doubts": ["Some of these results are doubtful; see the notes after them."], "notes_on_the_results": {"doubts": ["Ti(CH3CH(CH2)CH3)CpCl2* has a ring that lies on the slab, and holds its Ti by only one carbon, so it's well on the way to splitting."]}, "run_times": ["a search for a fragment's poses with the learned potential PET-MAD (138 atoms): 1,502 s on 16 vCPUs (AMD EPYC).", "a search for a step's saddles with the learned potential PET-MAD (138 atoms): 1,478 s on 16 vCPUs (Intel Xeon).", "rev-vdW-DF2 search for a saddle and its ends in our DFT code, with the learned potential PET-MAD choosing the steps, 2 runs (138 atoms): 1,060 to 3,760 s each on 16 vCPUs (AMD EPYC, Intel Xeon).", "rev-vdW-DF2 relaxation of a slab in our DFT code (112 atoms): 39 s on 16 vCPUs (AMD EPYC).", "rev-vdW-DF2 single point on a slab in our DFT code, with a search for lower electronic states, 3 runs (112 to 138 atoms): 21 to 233 s each on 16 vCPUs (AMD EPYC).", "r²SCAN+rVV10 single point on a slab in our DFT code, with a search for lower electronic states, 2 runs (112 to 138 atoms): 120 to 121 s each on 16 vCPUs (AMD EPYC).", "optB88-vdW single point on a slab in our DFT code, with a search for lower electronic states, 2 runs (112 to 138 atoms): 41 to 67 s each on 16 vCPUs (AMD EPYC, Intel Xeon).", "RPBE single point on a slab in our DFT code, with a search for lower electronic states, 2 runs (112 to 138 atoms): 27 to 47 s each on 16 vCPUs (AMD EPYC, Intel Xeon).", "searches for saddles and their ends with a learned potential, and not DFT (138 atoms): 17 s on one shared H100.", "rev-vdW-DF2 force constants of an adsorbate by finite differences in our DFT code, 5 runs (138 atoms): 1,185 to 5,514 s each on 16 vCPUs (AMD EPYC, Intel Xeon)."]}